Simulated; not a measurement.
{"series": "Wet etching by H₂O₂, as an oxidant, with 6 further water molecules: In(OH)₂(H₂O) bound to an element of group V", "what_changes": "the group that leaves", "about": "These values are gathered from the members' own records, and the series may have further members that aren't given here. A pair of members is compared in the methods that have both. The methods disagree on it if two put it in opposite orders, each by more than any stated margin, and it's otherwise too close to tell if one is within that margin. Signs are counted likewise. A percentage is null where the mean size is within the margin. Agreement between methods doesn't show that they're right.", "quantities": [{"quantity": "the free-energy barrier at 25 °C, in kJ/mol, as the largest rise from the separate reactants, their complex or an intermediate", "methods_and_checks": ["Each cluster is a free molecule, whose name gives the bond that breaks after a dash, or as atoms 1 and 2 of its SMILES, and one step's rate isn't a film's etch rate. The functionals' values are def2-TZVPD single points by PySCF 2.15.1, in SMD water unless another continuum is named, on B3LYP-D4's structures, which a learned potential proposed, and with B3LYP-D4's vibrations. Any CCSD(T) is Psi4 1.11's DLPNO, with MP2's correction to the basis limit and ωB97M-V's solvation. The separate reactants are the cluster alone, and the etchant with its waters, each at 1 mol/L but for water, which is pure. Every method's barrier is along the path whose top is the lowest found by ωB97M-V, though it may start from a minimum beside that path, and every method's highest free energy is on that same path, which needn't be the lowest by the other methods. These calculations missed their check against measurements. ωB97M-V's barriers are 13 kJ/mol (17%) off on average for molecules in water, and order 49 of 53 clearly different pairs rightly, but its differences are about as far off as the measured ones are large. Against films' etch rates it's 27 kJ/mol (30%) off for Si, Ge and their compounds, and 44 (54%) too low for metals' oxides. It orders only 24 of 35 clear pairs of films rightly, and wrongly makes nitride faster than silica in dilute HF, and Ge slower than Si in H₂O₂.", "A metal starts with at most four neighbours here, fewer than it has in many solids, and so may react far more easily than its film. Its levels include its uptake of water, which is taken to be fast, so they aren't like for like with a nonmetal's. It can take up only the case's own few waters, which it shares with any second metal, so it may still have too few.", "In our oxidations by peroxides, ωB97M-V is on average 14 kJ/mol (about 12% of the barrier) above CCSD(T) at 100 highest saddles whose O–O is over 1.7 Å, by up to 49, but on average level with it at 292 shorter ones. So a barrier with a long O–O is probably too high, and its choice between two mechanisms with unlike O–O lengths is unreliable.", "The products' complex is the lowest oxidised form that was found, which may lie further steps beyond the last saddle."], "members": [{"member": "In(OH)₂(H₂O)–PH₂", "note": "Oxidation in several steps.", "ωB97M-V": 123.3, "PBE0-D3(BJ)": 110.4, "r²SCAN-D4": 61.2, "LC-ωPBE-D3(BJ)": 149.1, "ωB97M-V in C-PCM": 129.2}, {"member": "In(OH)₂(H₂O)–AsH₂", "note": "Oxidation in several steps.", "ωB97M-V": 122.4, "r²SCAN-D4": 72.5, "LC-ωPBE-D3(BJ)": 153.9, "ωB97M-V in C-PCM": 115.4}]}, {"quantity": "the path's highest free energy above the separate reactants at 25 °C, in kJ/mol", "methods_and_checks": ["Each cluster is a free molecule, whose name gives the bond that breaks after a dash, or as atoms 1 and 2 of its SMILES, and one step's rate isn't a film's etch rate. The functionals' values are def2-TZVPD single points by PySCF 2.15.1, in SMD water unless another continuum is named, on B3LYP-D4's structures, which a learned potential proposed, and with B3LYP-D4's vibrations. Any CCSD(T) is Psi4 1.11's DLPNO, with MP2's correction to the basis limit and ωB97M-V's solvation. The separate reactants are the cluster alone, and the etchant with its waters, each at 1 mol/L but for water, which is pure. Every method's barrier is along the path whose top is the lowest found by ωB97M-V, though it may start from a minimum beside that path, and every method's highest free energy is on that same path, which needn't be the lowest by the other methods. These calculations missed their check against measurements. ωB97M-V's barriers are 13 kJ/mol (17%) off on average for molecules in water, and order 49 of 53 clearly different pairs rightly, but its differences are about as far off as the measured ones are large. Against films' etch rates it's 27 kJ/mol (30%) off for Si, Ge and their compounds, and 44 (54%) too low for metals' oxides. It orders only 24 of 35 clear pairs of films rightly, and wrongly makes nitride faster than silica in dilute HF, and Ge slower than Si in H₂O₂.", "A metal starts with at most four neighbours here, fewer than it has in many solids, and so may react far more easily than its film. Its levels include its uptake of water, which is taken to be fast, so they aren't like for like with a nonmetal's. It can take up only the case's own few waters, which it shares with any second metal, so it may still have too few.", "In our oxidations by peroxides, ωB97M-V is on average 14 kJ/mol (about 12% of the barrier) above CCSD(T) at 100 highest saddles whose O–O is over 1.7 Å, by up to 49, but on average level with it at 292 shorter ones. So a barrier with a long O–O is probably too high, and its choice between two mechanisms with unlike O–O lengths is unreliable.", "The products' complex is the lowest oxidised form that was found, which may lie further steps beyond the last saddle."], "members": [{"member": "In(OH)₂(H₂O)–PH₂", "ωB97M-V": 101.3, "PBE0-D3(BJ)": 84.2, "r²SCAN-D4": 26.5, "LC-ωPBE-D3(BJ)": 128.2, "ωB97M-V in C-PCM": 89.3}, {"member": "In(OH)₂(H₂O)–AsH₂", "ωB97M-V": 96.7, "r²SCAN-D4": 33.3, "LC-ωPBE-D3(BJ)": 126.9, "ωB97M-V in C-PCM": 77.2}]}, {"quantity": "the free energy of the whole reaction with the neutral reagent, between separate molecules with no explicit water at 25 °C, in kJ/mol", "methods_and_checks": ["Each cluster is a free molecule, whose name gives the bond that breaks after a dash, or as atoms 1 and 2 of its SMILES, and one step's rate isn't a film's etch rate. The functionals' values are def2-TZVPD single points by PySCF 2.15.1, in SMD water unless another continuum is named, on B3LYP-D4's structures, which a learned potential proposed, and with B3LYP-D4's vibrations. Any CCSD(T) is Psi4 1.11's DLPNO, with MP2's correction to the basis limit and ωB97M-V's solvation. The separate reactants are the cluster alone, and the etchant with its waters, each at 1 mol/L but for water, which is pure.", "Against eight measured equilibria, ωB97M-V's net reactions are 28 kJ/mol (109%) too favourable for the four in which HF replaces a borate's OH, and 6 (47%) off on average for the rest."], "members": [{"member": "In(OH)₂(H₂O)–PH₂", "ωB97M-V": -296.6, "PBE0-D3(BJ)": -282.3, "r²SCAN-D4": -287.9, "LC-ωPBE-D3(BJ)": -300.1, "CCSD(T)": -305.8, "ωB97M-V in C-PCM": -290.0}, {"member": "In(OH)₂(H₂O)–AsH₂", "note": "The form of [OH][In]([OH])(<-[OH2])[O][AsH2] that is used has OH(As)(In) and OH(In) in place of the named form's O(As)(In) and OH₂(In), since none was found that is clearly lower by ωB97M-V.", "ωB97M-V": -264.9, "PBE0-D3(BJ)": -246.2, "r²SCAN-D4": -252.5, "LC-ωPBE-D3(BJ)": -268.7, "CCSD(T)": -273.3, "ωB97M-V in C-PCM": -247.3}], "agreement": {"margin": 4.0, "all methods": {"on_each_member's_sign": {"agree": 2, "disagree": 0}, "on_each_pair's_order": {"agree": 1, "disagree": 0}}, "PBE0-D3(BJ) against ωB97M-V": {"on_each_member's_sign": {"agree": 2, "disagree": 0}, "on_each_pair's_order": {"agree": 1, "disagree": 0}, "mean_difference": 16.5, "mean_absolute_difference_as_percent_of_the_mean_size": 5.9, "mean_absolute_difference_in_changes_between_members_as_percent_of_their_mean_size": 13.9}, "r²SCAN-D4 against ωB97M-V": {"on_each_member's_sign": {"agree": 2, "disagree": 0}, "on_each_pair's_order": {"agree": 1, "disagree": 0}, "mean_difference": 10.6, "mean_absolute_difference_as_percent_of_the_mean_size": 3.8, "mean_absolute_difference_in_changes_between_members_as_percent_of_their_mean_size": 11.7}, "LC-ωPBE-D3(BJ) against ωB97M-V": {"on_each_member's_sign": {"agree": 2, "disagree": 0}, "on_each_pair's_order": {"agree": 1, "disagree": 0}, "mean_difference": -3.65, "mean_absolute_difference_as_percent_of_the_mean_size": 1.3, "mean_absolute_difference_in_changes_between_members_as_percent_of_their_mean_size": 0.9}, "CCSD(T) against ωB97M-V": {"on_each_member's_sign": {"agree": 2, "disagree": 0}, "on_each_pair's_order": {"agree": 1, "disagree": 0}, "mean_difference": -8.8, "mean_absolute_difference_as_percent_of_the_mean_size": 3.1, "mean_absolute_difference_in_changes_between_members_as_percent_of_their_mean_size": 2.5}, "ωB97M-V in C-PCM against ωB97M-V": {"on_each_member's_sign": {"agree": 2, "disagree": 0}, "on_each_pair's_order": {"agree": 1, "disagree": 0}, "mean_difference": 12.1, "mean_absolute_difference_as_percent_of_the_mean_size": 4.3, "mean_absolute_difference_in_changes_between_members_as_percent_of_their_mean_size": 34.7}}}]}